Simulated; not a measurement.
{"formula": "AlF3", "space_group": "Cmcm", "property": "point defect", "of": {"defect": "interstitial H"}, "method": {"name": "r²SCAN supercell at one k-point, searched from several starting structures in PBEsol, corrected for its size, and set against HSE06's band edges", "program": "VASP 6.6.1, with our DFT code for the band edges and the permittivity, and pydefect 0.10.1 for the correction", "known_error": "Hydrogen's levels were 0.07 eV from measured ones on average in eight semiconductors, though in wide gaps it came out deep where a shallow state is also seen; formation energies were 0.5 eV off for Schottky and Frenkel pairs, nearly all in halides, and a like calculation of neutral oxygen vacancies was 0.8 eV off."}, "notes": ["Charges from +1 to −1 were calculated, in a supercell of 72 atoms whose images lie 9.9 Å apart. There, at one mean-value k-point, away from Γ, VASP relaxed twelve defect structures with PBEsol, and then, with r²SCAN, the best at each charge that the defect held. A relaxation stops, often at its first step in the second functional, once it is predicted to gain under 4 meV more in the first or 8 meV in the second, and that gain is counted. One that runs out of steps may have up to 50 meV left. The size correction (after Kumagai and Oba) uses a static permittivity of 4.1 to 4.3 by axis.", "Only its likeliest places were calculated, so a lower one may have been missed. Only the nearest neighbours are listed, so longer bonds may be left out. HSE06 often makes so wide a gap too narrow, by a few tenths of an eV or, in the widest, by over 2 eV, so levels may lie further from one edge or both than is given, and one just inside the true gap may be missed. The edges' error also passes into the formation energies of charged states, and of those with a shallow or localised carrier.", "The remaining notes are on the crystal's structure and ground state.", "A real form can lie above another if it is made at high pressure or temperature. DFT can also misrank two forms, as r²SCAN puts rutile above anatase, and hcp Co above bcc.", "The gap of a halide in r²SCAN is typically 25 to 35% too narrow, by our tests."], "caution": "Some of these results are doubtful; see the notes after them.", "structure": {"cell": {"a": 6.927, "b": 11.936, "c": 7.083}, "sites": [["Al", "4a", 0, 0, 0], ["Al", "8d", 0.25, 0.25, 0], ["F", "4c", 0, 0.0274, 0.25], ["F", "8f", 0, 0.2861, 0.0355], ["F", "8g", 0.2223, 0.7269, 0.25], ["F", "16h", 0.1841, 0.1051, 0.5313]], "relaxed_in": "r²SCAN", "starting_structure": "a measured one from the Crystallography Open Database"}, "values": {"host_band_gap_eV": 10.26, "stable_charges": [1, 0, -1], "transition_levels": [{"charges": "+1/0", "above_valence_band_eV": 6.79, "below_conduction_band_eV": 3.46}, {"charges": "0/-1", "above_valence_band_eV": 7.56, "below_conduction_band_eV": 2.69}], "formation_energy_with_fermi_level_at_valence_band_top_eV": {"+1": -3.05, "0": 3.75, "-1": 11.31}, "formation_energy_with_fermi_level_in_mid_gap_eV": 2.08, "growth_for_these_energies": {"favours_the_defect": "most", "chemical_potentials_from_elements_at_0_K_eV": {"H": -0.71}, "in_equilibrium_with": ["H₂ gas at 1000 K and 1 bar"]}, "unpaired_electrons": {"+1": 0, "0": 1, "-1": 0}, "capture_of_a_carrier": {"charge_before": 0, "captures": "hole", "zero_phonon_line_eV": 6.8, "relaxation_energy_eV": 5.06, "mean_phonon_energy_meV": null, "huang_rhys_factor": null, "classical_barrier_to_nonradiative_capture_eV": null, "emission_peak_if_radiative_eV": 1.74, "emission_width_at_300_K_eV": 1.28}}, "ground_state": {"method": "r²SCAN", "program": "our DFT code", "energy_above_hull_meV_per_atom": 8, "magnetic_order": "none"}, "notes_on_the_results": {"notes": ["Aligned by the mean electrostatic potential, HSE06's valence-band top lies 1.17 eV below r²SCAN's, and its conduction-band bottom 0.16 eV above r²SCAN's, whose gap is 8.92 eV with the supercell's settings. Unless it is said below, a deep level stays put while those edges move, so its depth changes by that edge's shift.", "At a charge of +1, it has 2 F at 1.14 to 1.18 Å. At a charge of 0, with one unpaired electron and 71% of the atoms' spin on one H, it has 9 F at 2.10 to 2.44 Å. At a charge of −1, it has 1 Al at 1.60 Å.", "At a charge of 0 the defect can capture a hole from the valence-band top, which frees 6.80 eV. The atoms then rearrange, by 5.4 amu^½ Å in mass-weighted distance, and give 5.06 eV to phonons, so the emission peaks at 1.74 eV. Of that relaxation, 0.68 eV is the correction for the cell's size, mostly for the ions' polarisation beyond it. The motion and its forces are only those within the cell. An atom moves by 1.5 Å or more, so that distance is too long if a like site lies nearer. By the forces that set off that motion, the phonons' mean energy is 32 meV, and so the Huang–Rhys factor is 156. That makes the band 0.95 eV wide at half its height in the cold, and 1.28 eV at 300 K. The two states' parabolas cross 0.15 eV up, which is the classical barrier to capture without light. Any error in HSE06's gap passes into these energies. One pair of parabolas doesn't describe so long a move, so the phonons' energy, the Huang–Rhys factor and the barrier can't be trusted. The hole is taken from its band's edge, though by this method it first traps itself in this crystal, by 1.66 eV, which would lower the zero-phonon line by as much. In our tests in GaN, this method's emission peaks were 0.15 to 0.9 eV too low.", "H₂ is taken as no richer than at 1000 K and 1 bar, and all else is at 0 K. Steam and hydrogen's other gaseous compounds are counted only as solids at 0 K, so in a crystal that hydrogen reduces easily the true formation energy is higher. With the Fermi level less than 3.05 eV above the valence-band top its energy is below zero, so it would form until it had pushed the Fermi level back.", "The remaining notes are on the crystal's structure and ground state.", "The crystal lies 8 meV per atom above another structure of this formula, a measured one (COD 1000467) in space group R-3c."]}, "run_times": {"this_property": ["Our DFT code, r²SCAN single point (24 atoms, 36 k-points): 9 s on 4 vCPUs (AMD EPYC).", "Our DFT code, HSE06 single point with band energies (24 atoms, 3×3×3 k-mesh, bands at 1 k-point): 30 s on 16 vCPUs (AMD EPYC).", "Our DFT code, r²SCAN single point with band energies (24 atoms, 84 k-points, bands at 4 k-points): 16 s on 4 vCPUs (AMD EPYC).", "Our DFT code, r²SCAN DFPT Γ-point phonons, permittivity and Born charges with their ground state (24 atoms, 36 k-points, further k-points of its own for the field's response): 34 s on 16 vCPUs (AMD EPYC).", "pydefect, finite-size charge corrections, 14 runs: 2 to 5 s each on 4 vCPUs (AMD EPYC), summing to 40 s.", "Its runs, timed or not, include those on the perfect crystal, and any on an element, but not those behind its hull of competing phases."]}}